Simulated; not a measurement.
{"formula": "YCo4B4", "space_group": "P4_2/nmc", "property": "Bader charges", "method": {"name": "r²SCAN, with Bader's analysis of the density", "program": "our DFT code", "known_error": "In our tests on over 100 crystals, our DFT code's and VASP's mean charges of an element differed by 0.01 e in the median, and by about 0.3 e at most, in perchlorates, where our DFT code's match a calculation with all the electrons."}, "notes": ["A Bader charge is not an oxidation state: in a salt it's usually smaller, and in an alloy it also counts how the atoms share the space.", "Our own script averages the atoms' charges, and gives any maximum of the density on a bond between two like atoms of a non-metal or metalloid to those atoms.", "Electrons between the atoms, as in an electride, count as an atom's unless the density has a maximum there.", "The remaining notes are on the crystal's structure and ground state.", "A real form can lie above another if it is made at high pressure or temperature. DFT can also misrank two forms, as r²SCAN puts rutile above anatase, and hcp Co above bcc.", "r²SCAN puts the magnetic metals Cr, Fe and Co too low in energy beside many of their compounds, so one that has been made can seem unstable, most of all where that element is among its competing phases.", "r²SCAN can give a metal moments that are too large, or that the real one lacks, and can choose the wrong order."], "caution": "The crystal's structure or ground state is in some doubt; see the notes after the results.", "values": {"mean_charges_e": {"Y": 1.78, "Co": 0.0, "B": -0.44}, "mean_basin_volumes_Å3": {"Y": 12.3, "Co": 10.3, "B": 8.2}}, "structure": {"origin_choice": 2, "cell": {"a": 4.995, "c": 6.929}, "sites": [["Y", "2a", 0.75, 0.25, 0.75], ["Co", "8g", 0.25, 0.5044, 0.6157], ["B", "8g", 0.25, 0.0743, 0.9099]], "relaxed_in": "r²SCAN", "starting_structure": "a calculated one from the Materials Project"}, "ground_state": {"method": "r²SCAN", "program": "our DFT code", "energy_above_hull_meV_per_atom": 17, "magnetic_order": "antiferromagnetic", "kind_of_order_is_decided_in_this_method": false}, "notes_on_the_results": {"notes": ["The remaining notes are on the crystal's structure and ground state.", "The crystal lies 17 meV per atom above another structure of this formula, one built by analogy with a form of SmCo₄B₄, in space group P4_2/n.", "The magnetic order is undecided, since the lowest states are too close to rank with confidence.", "In its magnetic order, a distortion strains the crystal by up to 0.5% and shifts atoms by up to 0.04 Å, which is averaged out in the structure that is given."]}, "run_times": {"this_property": ["Our DFT code, r²SCAN single point with Bader charges (36 atoms, 256 k-points, spin-polarised): 85 s on 16 vCPUs (AMD EPYC)."]}}